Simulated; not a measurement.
{"formula": "CuFeS4", "space_group": "P2/m", "property": "optical response and colour of a metal", "method": {"name": "r²SCAN", "program": "dft", "known_error": "In our tests on 21 metals, its reflectance near 633 nm missed the measured one by 4 percentage points in the median, but by 19 to 28 in copper, TiN and AuAl₂, and in an earlier test by 38 in VN."}, "notes": ["The spectrum is that of independent particles, without local fields or spin–orbit coupling. The free electrons' damping isn't calculated, but taken as 0.1 eV. The transitions between bands are smeared by 0.1 eV, and their lifetimes, which would smooth peaks and dips, are left out.", "A reflectance is a flat surface's at normal incidence, and the colour is that of its mirror reflection in daylight. They and ε are means over polarisations. The film is free-standing and has that mean ε, and the sunlight is AM1.5G. The sphere is far smaller than the wavelength, and a value for a range is a mean over photon energy.", "These are the figures of the magnetic order that is given, and can change much with that order. The plasma energy and colour can be far off if the moments are false.", "The lowest plasmon is taken as the first energy at which ε₁ rises through zero with an ε₂ under 2, or under 5 if that zero is sharp."], "caution": "The crystal's structure or ground state is in some doubt; see the notes after the results.", "structure": {"cell": {"a": 4.578, "b": 3.486, "c": 5.607, "beta": 90.16}, "sites": [["Cu", "1a", 0, 0, 0], ["Fe", "1h", 0.5, 0.5, 0.5], ["S", "2m", 0.1977, 0, 0.3987], ["S", "2n", 0.3305, 0.5, 0.8773]], "relaxed_in": "r²SCAN", "starting_structure": "a calculated one from the Open Quantum Materials Database"}, "values": {"unscreened_plasma_energy_of_free_electrons_eV": 2.42, "least_unscreened_plasma_energy_over_polarisations_eV": 2.16, "polarisation_of_plasmon_and_onset": "in the direction in which the crystal conducts best", "lowest_plasmon_eV": null, "interband_onset_eV": null, "reflectance_percent": {"450 nm": 34, "550 nm": 33, "633 nm": 35, "650 nm": 35}, "permittivity_at_633_nm": {"ε1": 8.0, "ε2": 9.4}, "interband_ε2": {"0.5 eV": 18, "0.75 eV": 18, "1 eV": 11, "1.25 eV": 8.6, "1.5 eV": 8.3, "2 eV": 9.2, "3 eV": 9.9, "5 eV": 7.0}, "colour_CIELAB": {"L*": 65, "a*": 2, "b*": -1, "C*": 2}, "sunlight_absorbed_by_an_opaque_piece_percent": 62, "daylight_through_a_10_nm_film_percent": 43, "width_of_hyperbolic_range_eV": 0.0, "absorption_of_a_small_sphere_in_water_um2_per_um3": {"400 to 700 nm": 11, "700 to 1350 nm": 7.3}, "mean_interband_ε2_from_800_to_2500_nm": 13}, "ground_state": {"method": "r²SCAN", "program": "dft", "energy_above_hull_meV_per_atom": 60, "magnetic_order": "ferromagnetic", "kind_of_order_is_decided_in_this_method": false}, "notes_on_the_results": {"notes": ["The free electrons' plasma energy is 2.42 eV (2.6 along b, 2.4 at 7° from c and 2.2 nearly perpendicular to the bc plane). The plasmon is given for light polarised in the direction in which the crystal conducts best. That polarisation's ε₁ first rises through zero at 0.51 eV, but with an ε₂ of 29 that is too damped to count as a plasmon. That polarisation has no plasmon up to 20 eV.", "Up to 8 eV, the mean ε₂ of the transitions between bands has local peaks of 21 at 0.6 eV and 11 at 3.2 eV. For light polarised in the direction in which the crystal conducts best, the ε₂ of the transitions between bands is already over 1 at 0.3 eV, the lowest energy that is looked at, so no onset is given.", "At 633 nm, depending on the polarisation, the reflectance runs from 31 to 40%, a contrast of 8 points by the unrounded values.", "Between 0.5 and 5 eV, a small sphere of it in water absorbs with its most prominent peak at 1.20 eV, where its cross-section for each volume is 9.2 μm² per μm³ and ε is −0.17 + 6.2i for the polarisation that absorbs most. By 5 eV that cross-section has risen further, to 42. The sphere's plasmon needs ε₁ near −3.5 and a small ε₂.", "From 0.60 eV to 1.20 eV, ε₁ is negative for one polarisation and positive for another, and that is the widest of several such stretches. But to count as hyperbolic it has to be larger in size than ε₂ in both, and no such range is 0.05 eV wide. Within that stretch it comes nearest at 0.92 eV, where ε is −7.5 + 14i along b and 14 + 14i at 30° from c.", "The remaining notes are on the crystal's structure and ground state.", "The magnetic order is undecided, since the lowest states are too close to rank with confidence. DFT often gives a metal weak moments that the real one lacks, so this one's may not be real."]}, "run_times": {"this_property": ["r²SCAN single point with independent-particle optics (6 atoms, 960 k-points, 480-point k-mesh for the optics, 63 bands, k·p interpolation between the k-points, spin-polarised): 29 s on 16 vCPUs (AMD EPYC)."]}}